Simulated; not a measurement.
{"material": "WSi₂N₄ on Sb₂Te₂Se", "family": "stacked monolayers of unlike semiconductors", "design": {"first": "Sb2Te2Se", "second": "WSi2N4"}, "what": "The band offsets of one monolayer on another. The barrier for an electron is the second sheet's conduction edge less the first's, and for a hole the first's valence edge less the second's. Where a sheet's two faces are of different elements, the one named last faces the other sheet. A polar sheet's free structure may be given either way up. No sheet's stability was tested. Structures are Cartesian, in Å.", "method": "Each free sheet is relaxed in r²SCAN+rVV10 within its structure type, after a rough relaxation in PBEsol. Its band edges against the vacuum are HSE06's, with r²SCAN's shift by spin–orbit coupling. A slightly strained common cell, relaxed in r²SCAN+rVV10, adds the dipole that joining makes. It stands for a twisted or incommensurate stack, on which the spacing and binding depend. The sheets' mixing of states and screening of each other are left out, as are excitons, and an alloy is one ordered cell. All is in VASP, without spin polarisation.", "check_against_measurements": {"summary": "No barrier for electrons was scored against a measurement in this family. Five between dichalcogenides of Mo, W or Pt were missed by 0.07 eV on average (Baranowski 2017, Li 2021, Catanzaro 2023, Zhao 2024, Zhang 2025). The one that was found for another sheet, from MoS₂ into BN, is converted from two measurements for holes that disagree (Xing 2020, Huberich 2026), and the calculation is 1.3 eV under their mean. The barrier for holes failed its check, mostly through doubtful measurements that it missed by up to 2.8 eV, as from WSe₂ into SnS₂ (Zribi 2019). It was 0.4 to 0.5 eV too small into BN from three dichalcogenides (Ulstrup 2019, Sushko 2020, Magorrian 2022), and 0.4 too large from MoSe₂ into PbI₂ (Xiao 2020). From WS₂ into GaS it is 0.97 eV, against 0.58 for stoichiometric GaS and 0.92 for a sulphur-poor film (Lu 2021). The least change below is a guess from those misses. No binding energy was checked.", "properties": {"barrier for electrons": {"bar": "unchecked", "least_change_taken_as_resolved": "0.6 eV"}}, "failed": {"barrier for holes": "an error in a change of 1.12 eV, against a bar of 0.35 and 1.07 for predicting no change, mostly through three doubtful measurements among nine"}}, "caution": "Some of these results are doubtful; see the notes after them.", "first": {"name": "Sb2Te2Se", "formula": "Sb2Te2Se", "structure_type": "five planes, like Bi₂Te₃", "edges_against_the_facing_vacuum_eV": {"r2SCAN": {"valence": -5.104, "conduction": -4.239}, "HSE06": {"valence": -5.261, "conduction": -4.224}, "HSE06_with_spin_orbit_shift": {"valence": -5.204, "conduction": -4.442}}, "edges_in_this_cell's_zone": ["0.13 Å⁻¹ from Γ", "Γ"], "gap_eV": 0.762, "least_direct_gap_eV": 0.949, "vacuum_rise_from_far_to_facing_side_eV": 0.0, "before_relaxing": {"symbols": ["Te", "Sb", "Se", "Sb", "Te"], "cell": [[4.245, 0.0, 0.0], [-2.1225, 3.676278, 0.0], [0.0, 0.0, 18.845763]], "positions": [[0.0, 0.0, 7.0], [0.0, 2.450852, 8.415], [2.1225, 1.225426, 9.422881], [0.0, 0.0, 10.430763], [0.0, 2.450852, 11.845763]]}, "relaxed": {"symbols": ["Te", "Sb", "Se", "Sb", "Te"], "cell": [[4.186684, 0.0, 0.0], [-2.093342, 3.625775, 0.0], [0.0, 0.0, 21.052656]], "positions": [[0.0, 0.0, 7.0], [0.0, 2.417183, 8.733736], [2.093342, 1.208592, 10.526328], [-0.0, 0.0, 12.31892], [0.0, 2.417183, 14.052656]]}}, "second": {"name": "WSi2N4", "formula": "WSi2N4", "structure_type": "seven planes, like MoSi₂N₄", "edges_against_the_facing_vacuum_eV": {"r2SCAN": {"valence": -5.199, "conduction": -2.913}, "HSE06": {"valence": -5.583, "conduction": -2.824}, "HSE06_with_spin_orbit_shift": {"valence": -5.598, "conduction": -2.868}}, "edges_in_this_cell's_zone": ["Γ", "K"], "gap_eV": 2.73, "least_direct_gap_eV": 2.76, "vacuum_rise_from_far_to_facing_side_eV": 0.0, "before_relaxing": {"symbols": ["N", "Si", "N", "W", "N", "Si", "N"], "cell": [[2.9484, 0.0, 0.0], [-1.4742, 2.553389, 0.0], [0.0, 0.0, 21.318539]], "positions": [[1.4742, 0.85113, 7.0], [0.0, 1.70226, 7.643982], [0.0, 1.70226, 9.463982], [0.0, 0.0, 10.659269], [0.0, 1.70226, 11.854557], [0.0, 1.70226, 13.674557], [1.4742, 0.85113, 14.318539]]}, "relaxed": {"symbols": ["N", "Si", "N", "W", "N", "Si", "N"], "cell": [[2.895136, 0.0, 0.0], [-1.447568, 2.507261, 0.0], [0.0, 0.0, 20.969224]], "positions": [[1.447568, 0.835754, 7.0], [0.0, 1.671507, 7.492922], [0.0, 1.671507, 9.227917], [0.0, -0.0, 10.484612], [0.0, 1.671507, 11.741307], [0.0, 1.671507, 13.476302], [1.447568, 0.835754, 13.969224]]}}, "alignment": "type I, with both carriers lowest in Sb₂Te₂Se", "barriers_from_first_into_second_eV": {"electron": 1.423, "hole": 0.546}, "stack": {"principal_strains": [[0.0188, 0.0188], [-0.0178, -0.0178]], "spacing_A": 3.517, "rigid_binding_meV_per_A2": 16.31, "rise_of_second_sheet_by_the_dipole_eV": -0.151, "before_relaxing": {"symbols": ["Te", "Sb", "Se", "Sb", "Te", "Te", "Sb", "Se", "Sb", "Te", "Te", "Sb", "Se", "Sb", "Te", "Te", "Sb", "Se", "Sb", "Te", "N", "Si", "N", "W", "N", "Si", "N", "N", "Si", "N", "W", "N", "Si", "N", "N", "Si", "N", "W", "N", "Si", "N", "N", "Si", "N", "W", "N", "Si", "N", "N", "Si", "N", "W", "N", "Si", "N", "N", "Si", "N", "W", "N", "Si", "N", "N", "Si", "N", "W", "N", "Si", "N", "N", "Si", "N", "W", "N", "Si", "N", "N", "Si", "N", "W", "N", "Si", "N"], "cell": [[8.530814, 0.0, 0.0], [-4.265407, 7.387903, 0.0], [0.0, 0.0, 31.30688]], "positions": [[0.0, 0.0, 7.0], [0.0, 2.462634, 8.733736], [2.132704, 1.231317, 10.526328], [0.0, 0.0, 12.31892], [0.0, 2.462634, 14.052656], [-2.132703, 3.693951, 7.0], [-2.132703, 6.156585, 8.733736], [0.0, 4.925269, 10.526328], [-2.132703, 3.693951, 12.31892], [-2.132703, 6.156585, 14.052656], [4.265407, 0.0, 7.0], [4.265407, 2.462634, 8.733736], [6.398111, 1.231317, 10.526328], [4.265407, 0.0, 12.31892], [4.265407, 2.462634, 14.052656], [2.132704, 3.693951, 7.0], [2.132704, 6.156585, 8.733736], [4.265407, 4.925269, 10.526328], [2.132704, 3.693951, 12.31892], [2.132704, 6.156585, 14.052656], [5.99721, 3.453512, 24.30688], [-1.111802, 4.27439, 23.813958], [-1.111802, 4.27439, 22.078963], [-2.533605, 5.095268, 20.822268], [-1.111802, 4.27439, 19.565573], [-1.111802, 4.27439, 17.830578], [5.99721, 3.453512, 17.337656], [0.31, 3.453512, 24.30688], [1.731802, 4.27439, 23.813958], [1.731802, 4.27439, 22.078963], [0.31, 5.095268, 20.822268], [1.731802, 4.27439, 19.565573], [1.731802, 4.27439, 17.830578], [0.31, 3.453512, 17.337656], [3.153605, 3.453512, 24.30688], [4.575407, 4.27439, 23.813958], [4.575407, 4.27439, 22.078963], [3.153605, 5.095268, 20.822268], [4.575407, 4.27439, 19.565573], [4.575407, 4.27439, 17.830578], [3.153605, 3.453512, 17.337656], [7.419012, 0.990878, 24.30688], [0.31, 1.811756, 23.813958], [0.31, 1.811756, 22.078963], [-1.111802, 2.632634, 20.822268], [0.31, 1.811756, 19.565573], [0.31, 1.811756, 17.830578], [7.419012, 0.990878, 17.337656], [1.731803, 0.990878, 24.30688], [3.153605, 1.811756, 23.813958], [3.153605, 1.811756, 22.078963], [1.731803, 2.632634, 20.822268], [3.153605, 1.811756, 19.565573], [3.153605, 1.811756, 17.830578], [1.731803, 0.990878, 17.337656], [4.575408, 0.990878, 24.30688], [5.997209, 1.811756, 23.813958], [5.997209, 1.811756, 22.078963], [4.575407, 2.632634, 20.822268], [5.997209, 1.811756, 19.565573], [5.997209, 1.811756, 17.830578], [4.575408, 0.990878, 17.337656], [4.575408, 5.916146, 24.30688], [-2.533605, 6.737025, 23.813958], [-2.533605, 6.737025, 22.078963], [0.31, 0.17, 20.822268], [-2.533605, 6.737025, 19.565573], [-2.533605, 6.737025, 17.830578], [4.575408, 5.916146, 17.337656], [-1.111802, 5.916146, 24.30688], [0.31, 6.737025, 23.813958], [0.31, 6.737025, 22.078963], [3.153605, 0.17, 20.822268], [0.31, 6.737025, 19.565573], [0.31, 6.737025, 17.830578], [-1.111802, 5.916146, 17.337656], [1.731803, 5.916146, 24.30688], [3.153605, 6.737025, 23.813958], [3.153605, 6.737025, 22.078963], [5.99721, 0.17, 20.822268], [3.153605, 6.737025, 19.565573], [3.153605, 6.737025, 17.830578], [1.731803, 5.916146, 17.337656]]}, "relaxed": {"symbols": ["Te", "Sb", "Se", "Sb", "Te", "Te", "Sb", "Se", "Sb", "Te", "Te", "Sb", "Se", "Sb", "Te", "Te", "Sb", "Se", "Sb", "Te", "N", "Si", "N", "W", "N", "Si", "N", "N", "Si", "N", "W", "N", "Si", "N", "N", "Si", "N", "W", "N", "Si", "N", "N", "Si", "N", "W", "N", "Si", "N", "N", "Si", "N", "W", "N", "Si", "N", "N", "Si", "N", "W", "N", "Si", "N", "N", "Si", "N", "W", "N", "Si", "N", "N", "Si", "N", "W", "N", "Si", "N", "N", "Si", "N", "W", "N", "Si", "N"], "cell": [[8.530814, 0.0, 0.0], [-4.265407, 7.387903, 0.0], [0.0, 0.0, 31.497016]], "positions": [[4.264095, 7.387508, 7.000424], [-0.001781, 2.463549, 8.705493], [2.134871, 1.232935, 10.473417], [4.264271, 7.387627, 12.239749], [-0.001579, 2.454902, 13.946107], [6.397353, 3.693908, 7.0], [-2.133143, 6.155153, 8.705442], [-0.001481, 4.924686, 10.474627], [6.394083, 3.691986, 12.238172], [-2.140466, 6.159731, 13.946133], [-0.001407, 7.385994, 7.000389], [4.264125, 2.462294, 8.709965], [6.392781, 1.233732, 10.474101], [4.263505, 0.002213, 12.23867], [4.264232, 2.462253, 13.947988], [2.130032, 3.694263, 7.000385], [2.129723, 6.15524, 8.705107], [4.264512, 4.920253, 10.474154], [2.13329, 3.691783, 12.238673], [2.137067, 6.159591, 13.943436], [5.998427, 3.454065, 24.496728], [-1.110325, 4.275067, 23.982782], [-1.113481, 4.273299, 22.251435], [-2.535008, 5.094642, 20.978164], [-1.112706, 4.273887, 19.70714], [-1.109715, 4.275254, 17.977179], [5.999611, 3.454816, 17.457854], [0.311282, 3.45412, 24.496689], [1.733537, 4.27508, 23.983086], [1.731029, 4.273358, 22.251978], [0.308668, 5.09451, 20.98043], [1.73126, 4.273433, 19.709666], [1.733834, 4.274959, 17.980966], [0.312431, 3.456067, 17.468173], [3.155131, 3.454065, 24.496755], [4.577041, 4.275046, 23.982363], [4.574523, 4.273318, 22.250804], [3.152857, 5.094561, 20.979185], [4.574995, 4.274343, 19.704142], [4.577189, 4.275265, 17.972291], [3.153594, 3.455147, 17.462286], [7.420233, 0.991641, 24.496382], [0.311495, 1.812574, 23.982365], [0.308768, 1.811009, 22.251031], [-1.113017, 2.631672, 20.978173], [0.30956, 1.810621, 19.704562], [0.311636, 1.812049, 17.972659], [7.420183, 0.99078, 17.458902], [1.733144, 0.991562, 24.496113], [3.155287, 1.812548, 23.982361], [3.152827, 1.811279, 22.250877], [1.730629, 2.631445, 20.978864], [3.152422, 1.810991, 19.704156], [3.154914, 1.81214, 17.972492], [1.733286, 0.991719, 17.456695], [4.576754, 0.991709, 24.496747], [5.998673, 1.812603, 23.982312], [5.995909, 1.811459, 22.250655], [4.574268, 2.631961, 20.977221], [5.996917, 1.811298, 19.703971], [5.999192, 1.812548, 17.972081], [4.576959, 0.989797, 17.461833], [4.576803, 5.916688, 24.496418], [-2.532025, 6.737745, 23.982418], [-2.534812, 6.736213, 22.251044], [0.309045, 0.169379, 20.978544], [-2.534687, 6.737168, 19.704398], [-2.532152, 6.738057, 17.972405], [4.57617, 5.916966, 17.458818], [-1.110505, 5.91673, 24.49668], [0.311638, 6.737835, 23.98312], [0.308784, 6.736942, 22.251994], [3.152031, 0.16949, 20.978857], [0.308954, 6.737089, 19.709553], [0.311676, 6.738043, 17.980687], [-1.108237, 5.916691, 17.46787], [1.73321, 5.916738, 24.497016], [3.155164, 6.737786, 23.982713], [3.152744, 6.736469, 22.251468], [5.996288, 0.169625, 20.979123], [3.153981, 6.737137, 19.70681], [3.156179, 6.738185, 17.97644], [1.732342, 5.916251, 17.475462]]}}, "notes_on_the_results": {"warnings": ["One barrier is too near zero for this method to settle the type of alignment."]}, "run_times": ["r²SCAN+rVV10 relaxation of a free sheet in VASP, on 8×8 k-points (5 atoms): 935 s on 16 vCPUs (AMD EPYC).", "r²SCAN and HSE06 bands of a free sheet in VASP, on 12×12 k-points (5 atoms): 254 s on 16 vCPUs (AMD EPYC).", "r²SCAN bands of a free sheet with spin–orbit coupling in VASP, on 24×24 k-points (5 atoms): 372 s on 16 vCPUs (AMD EPYC).", "r²SCAN+rVV10 relaxation of a free sheet in VASP, on 11×11 k-points (7 atoms): 219 s on 16 vCPUs (AMD EPYC).", "r²SCAN and HSE06 bands of a free sheet in VASP, on 18×18 k-points (7 atoms): 476 s on 16 vCPUs (Intel Xeon).", "r²SCAN bands of a free sheet with spin–orbit coupling in VASP, on 36×36 k-points (7 atoms): 925 s on 16 vCPUs (AMD EPYC).", "r²SCAN+rVV10 search for the stack's spacing in VASP, on 3×3 k-points (83 atoms): 2,884 s on 16 vCPUs (AMD EPYC).", "r²SCAN+rVV10 relaxation of the stack in VASP, on 3×3 k-points, 2 runs (83 atoms): 730 to 3,497 s each on 16 vCPUs (AMD EPYC).", "r²SCAN+rVV10 energy and dipole of the stack in VASP, on 3×3 k-points (83 atoms): 702 s on 16 vCPUs (AMD EPYC).", "r²SCAN+rVV10 energy and dipole of the stack's lower sheet in VASP, on 3×3 k-points (20 atoms): 178 s on 16 vCPUs (AMD EPYC).", "r²SCAN+rVV10 energy and dipole of the stack's upper sheet in VASP, on 3×3 k-points (63 atoms): 385 s on 16 vCPUs (AMD EPYC)."]}